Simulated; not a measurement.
{"formula": "VMoCoPt", "space_group": "Pmmm", "property": "plasma frequency and Fermi velocity", "method": {"name": "r²SCAN", "program": "The DFT code and BoltzTraP2 26.3.1", "known_error": "In our tests on 28 metals, its plasma frequencies missed the measured ones by 13% in the median and were mostly too high, most of all in the magnets Fe and FeSn, at 1.7 and 2.6 times the measured."}, "notes": ["BoltzTraP2 interpolated the bands from 2041 irreducible k-points. The sums over the Fermi surface are at 300 K, without spin–orbit coupling. The plasma frequency is Drude's, unscreened. All electrons are taken to have one mean free path λ, which isn't calculated. Correlations that make electrons heavier are left out.", "These are the figures of the magnetic order that is given, and can change much with that order.", "The remaining notes are on the crystal's structure and ground state.", "r²SCAN puts the magnetic metals Cr, Fe and Co too low in energy beside many of their compounds, so one that has been made can seem unstable, most of all where that element is among its competing phases.", "r²SCAN can give a metal moments that are too large, or that the real one lacks, and can choose the wrong order."], "structure": {"cell": {"a": 3.653, "b": 3.834, "c": 3.859}, "sites": [["V", "1a", 0, 0, 0], ["Mo", "1f", 0.5, 0.5, 0], ["Co", "1g", 0, 0.5, 0.5], ["Pt", "1d", 0.5, 0, 0.5]], "relaxed_in": "r²SCAN", "starting_structure": "a calculated one from the Alexandria database"}, "values": {"plasma_frequency_eV": 5.12, "rms_fermi_velocity_1e5_m_per_s": 5.08, "resistivity_times_mean_free_path_1e-16_ohm_m2": 10.0, "lowest_plasma_frequency_eV": 4.6, "highest_plasma_frequency_eV": 5.62, "resistivity_times_mean_free_path_along_best_axis_1e-16_ohm_m2": 8.05, "resistivity_times_mean_free_path_along_worst_axis_1e-16_ohm_m2": 13.1}, "ground_state": {"method": "r²SCAN", "program": "dft", "energy_above_hull_meV_per_atom": 102, "magnetic_order": "antiferromagnetic"}, "notes_on_the_results": {"notes": ["The plasma frequency is 5.62 eV along a, 5.10 along b and 4.60 along c, with a root mean square of 5.12. On their own k-mesh, these sums have 0.53 states per eV and atom at the Fermi level.", "The resistivity times λ is 8.05 × 10⁻¹⁶ Ω m² along a, 10.2 along b and 13.1 along c, with a harmonic mean of 10.0."]}, "run_times": {"this_property": ["r²SCAN single point with band energies, 11 runs (8 atoms, 800 k-points, spin-polarised): from 17 s (bands at 124 k-points) to 33 s (bands at 320 k-points) on 16 vCPUs (AMD EPYC), summing to 4.5 min.", "BoltzTraP2, band interpolation and Boltzmann transport, 4 runs (8 atoms, 16 bands): from 10 s (124 irreducible k-points) to 47 s (2,041 irreducible k-points) on 4 vCPUs (AMD EPYC), summing to 87 s.", "Together these used 79 vCPU-minutes."]}}